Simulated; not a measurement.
{"formula": "NbB5O10", "space_group": "P2_1/c", "property": "elastic stiffness", "method": {"name": "r²SCAN, from the stresses under small strains with the atoms relaxed, at 0 K", "program": "dft", "known_error": "In our tests of r²SCAN on semiconductors and insulators without moments, the bulk modulus was typically 6% from the measured one (167 crystals), and the shear modulus 4%, mostly too high (57)."}, "notes": ["The remaining notes are on the crystal's structure and ground state.", "In a wide-gap oxide of Ti, V, Nb, Ta, Mo or W, the gap in r²SCAN is typically 0 to 15% below the measured edge of absorption, by our tests."], "caution": "Some of these results are doubtful; see the notes after them.", "structure": {"cell": {"a": 7.525, "b": 14.823, "c": 7.502, "beta": 87.51}, "sites": [["Nb", "4e", 0.1448, 0.1227, 0.4646], ["B", "4e", 0.2229, 0.7261, 0.9917], ["B", "4e", 0.2229, 0.0287, 0.0894], ["B", "4e", 0.223, 0.5034, 0.2858], ["B", "4e", 0.3279, 0.6181, 0.4878], ["B", "4e", 0.5277, 0.7524, 0.9802], ["O", "4e", 0.0814, 0.665, -0.0073], ["O", "4e", 0.1893, 0.6871, 0.5222], ["O", "4e", 0.1691, 0.0531, 0.923], ["O", "4e", 0.1717, 0.0867, 0.231], ["O", "4e", 0.181, 0.0261, 0.6141], ["O", "4e", 0.3092, 0.5474, 0.6227], ["O", "4e", 0.3042, 0.5818, 0.3069], ["O", "4e", 0.3914, 0.692, 0.9609], ["O", "4e", 0.3021, 0.214, 0.5106], ["O", "4e", 0.5065, 0.6587, 0.4922]], "relaxed_in": "r²SCAN", "starting_structure": "a calculated one from the Alexandria database"}, "values": {"bulk_modulus_GPa": null, "shear_modulus_GPa": null, "young_modulus_GPa": null, "poisson_ratio": null, "elastically_stable": null, "elastic_constants_GPa": null, "density_g_per_cm3": 2.44}, "ground_state": {"method": "r²SCAN", "program": "dft", "energy_above_hull_meV_per_atom": 112, "magnetic_order": "none"}, "notes_on_the_results": {"notes": ["A strain of about 1% moves atoms by up to 0.19 Å, too far for the stresses to be taken as linear in it, so there are no reliable elastic constants. The crystal is very soft along that motion, or unstable. Atoms of the site O5, counting that element's sites in the structure's order, move furthest, one of them roughly along [210], under the strain ε₅ = −1.5%, ε₆ = −1.5% (x along a and y in the plane of a and b).", "A linear fit to the stresses all the same gives, in GPa, C₁₁ = 56.9, C₁₂ = 6.1, C₁₃ = 8.6, C₂₂ = 32.3, C₂₃ = −4.3, C₃₃ = 50.4, C₄₄ = −15.2, C₅₅ = 5.1, C₆₆ = −7.1, C₁₅ = 3.2, C₂₅ = 2.3, C₃₅ = 5.5, C₄₆ = −2.1 (atoms relaxed under strains of about 1%, x along a and y in the plane of a and b). By those the crystal would be mechanically unstable, but such a fit can't show that it is. These numbers may be far off, and don't count as results.", "The remaining notes are on the crystal's structure and ground state.", "The crystal's relaxation moved far from the starting structure."]}, "run_times": {"this_property": ["r²SCAN relaxation in a fixed cell for the elastic constants, 8 runs (64 atoms, 24 k-points): from 48 s (8 steps) to 2.1 min (9 steps) on 16 vCPUs (Intel Xeon), summing to 10 min."]}}